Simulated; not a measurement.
{"formula": "Sr6MgW4O18", "space_group": "P1", "property": "band gap", "method": {"name": "HSE06, without phonons or spin–orbit coupling, but for the values that name the coupling", "program": "dft", "known_error": "In our tests on 150 semiconductors to which it gave 1 to 4 eV, HSE06 missed the measured gap by 0.3 eV on average, and was up to about 1 eV too narrow in ionic ones."}, "notes": ["In our tests on 16 gaps under 4 eV, HSE06 with the coupling was 0.2 eV narrower than measured on average, and it can be 1 eV narrower in an ionic crystal.", "Coordinates of k are in the reciprocal axes of the conventional cell.", "The remaining notes are on the crystal's structure and ground state.", "A U works against bonds between atoms of Mo or W, and favours moments in their place. There are such bonds in this crystal, whose energy above the hull may therefore be much too high, unless the competing phases have them too."], "caution": "The crystal's structure or ground state is in some doubt; see the notes after the results.", "values": {"band_gap_eV": 2.0, "gap_type": "indirect", "valence_top_at": "zone-boundary point k = (0.5, 0, 0.5)", "conduction_bottom_at": "zone-boundary point k = (0, 0.5, 0)", "least_direct_gap_eV": 2.05, "least_direct_gap_at": "zone-boundary point k = (0, 0.5, 0)", "band_gap_with_spin_orbit_eV": 1.93}, "structure": {"cell": {"a": 6.977, "b": 6.936, "c": 8.884, "alpha": 78.72, "beta": 80.02, "gamma": 86.72}, "sites": [["Sr", "1a", 0, 0, 0], ["Sr", "1a", 0.0637, 0.8997, 0.4338], ["Sr", "1a", 0.2715, 0.4899, 0.2417], ["Sr", "1a", 0.4422, 0.1686, 0.6821], ["Sr", "1a", 0.5749, 0.6673, 0.5469], ["Sr", "1a", 0.6758, 0.4129, 0.9401], ["Mg", "1a", 0.7871, 0.553, 0.2281], ["W", "1a", 0.1397, 0.6142, 0.8136], ["W", "1a", 0.5127, 0.9273, 0.1339], ["W", "1a", 0.6306, 0.1252, 0.3152], ["W", "1a", 0.9932, 0.4019, 0.5971], ["O", "1a", 0.0196, 0.6027, 0.0147], ["O", "1a", 0.0611, 0.3166, 0.808], ["O", "1a", 0.1238, 0.2088, 0.5154], ["O", "1a", 0.2197, 0.5712, 0.5735], ["O", "1a", 0.2153, 0.8664, 0.7653], ["O", "1a", 0.2429, 0.8728, 0.1545], ["O", "1a", 0.3804, 0.4973, 0.823], ["O", "1a", 0.6301, 1.0399, 0.9394], ["O", "1a", 0.438, 0.2163, 0.1594], ["O", "1a", 0.4232, 0.922, 0.3783], ["O", "1a", 0.5486, 0.3649, 0.3948], ["O", "1a", 0.5684, 0.6496, 0.1118], ["O", "1a", 0.7607, 0.8628, 0.2313], ["O", "1a", 0.7035, 0.0063, 0.5095], ["O", "1a", 0.7418, 0.3422, 0.6678], ["O", "1a", 0.8421, 0.2534, 0.1813], ["O", "1a", 0.9363, 0.557, 0.4088], ["O", "1a", 0.9056, 0.6513, 0.7209]], "relaxed_in": "r²SCAN+U (U = 3 eV on W)", "starting_structure": "a calculated one from the Materials Project"}, "ground_state": {"method": "r²SCAN+U", "program": "dft", "energy_above_hull_meV_per_atom": 126, "band_gap_eV": 1.6, "band_gap_with_spin_orbit_eV": 1.49, "magnetic_order": "none"}, "notes_on_the_results": {"notes": ["The gap with spin–orbit coupling is HSE06's, less the 0.07 eV that the coupling takes from the gap in r²SCAN on this structure.", "The remaining notes are on the crystal's structure and ground state.", "The crystal's relaxation moved far from the starting structure.", "Started from a learned potential's guess instead, DFT relaxes the crystal into another form, with space group P1 and 14.52 Å³ per atom, which is 7 meV per atom lower.", "Another structure of this formula, one from the Materials Project in space group P1 too but with its atoms arranged differently, lies 15 meV per atom below the crystal.", "The lowest calculated mixture of competing phases rests on the fitted energy of W, with which that metal's compounds are usually off by 0.1 eV for each of its atoms, and seldom by over 0.3. Alloys and other metal-rich compounds of W are left out in r²SCAN+U, and one of them might lower the mixture."]}, "run_times": {"this_property": ["HSE06 single point with band energies (29 atoms, 30 k-points, bands at 7 k-points): 67 s on 32 vCPUs (Intel Xeon).", "r²SCAN single point, 2 runs (29 atoms): 10 s (30 k-points) and 96 s (120 k-points) on 16 vCPUs.", "r²SCAN single point with band energies, 2 runs (29 atoms, 30 k-points): 35 s (bands at 38 k-points) and 41 s (bands at 106 k-points) on 16 vCPUs.", "r²SCAN+SOC single point with band energies (29 atoms, 30 k-points, with a search for the band edges over many further k-points): 1.8 min on 16 vCPUs (AMD EPYC).", "Together these used 1.9 vCPU-hours.", "Of these, the runs added for a hybrid functional (methods run: HSE06) used 36 vCPU-minutes.", "Of these, the runs added for a study of the band edges with spin–orbit coupling (methods run: r²SCAN, r²SCAN+SOC) used 77 vCPU-minutes.", "A calculation may also rest on runs that weren't added for it."]}}